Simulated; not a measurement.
{"material": "amorphous Sc₀.₉Ga₀.₁O₁.₅ on 4H-SiC", "family": "amorphous insulators on GaN and silicon carbide", "design": {"channel": "4H-SiC", "host": "Sc", "guest": "Ga", "share": 0.1, "nitrogen": 0}, "what": "one periodic stack of amorphous Sc₀.₉Ga₀.₁O₁.₅ and 4H-SiC(0001), with two interfaces", "formula": "Ga4Sc36C120H24O72Si120", "method": "Quenched from the melt with the learned potential PET-MAD, and partly relaxed in r²SCAN with the channel's inner planes held. The barriers use this stack's line-up, HSE06 edges for the channel, and dielectric-dependent PBE0 edges for the vibrating glass. The channel is two mirrored halves, whose backs are capped with hydrogen and face each other across a gap.", "check_against_measurements": {"summary": "Barriers for holes were compared with 18 photoemission values from three groups, mostly of simple oxides on GaN. A change of insulator within one group's values was 0.63 eV off, against 1.03 eV for predicting no change, but among the metal oxides alone it was hardly better than predicting no change. Barriers for electrons failed the same check (1.6 eV off, no better than no change), and oxynitrides, the interface's own dipole and the other properties are unchecked.", "properties": {"barrier for holes": {"bar": "missed, with an error in a change of 0.63 eV, where 0.5 was allowed and predicting no change gives 1.03", "least_change_taken_as_resolved": "0.65 eV"}}, "failed": {"barrier for electrons": "an error in a change of 1.63 eV, against a bar of 0.50 and 1.60 for predicting no change"}}, "known_limit": "Against 12 measured cases on GaN and SiC, ten of this method's conduction edges were within about 0.8 eV, as often high as low. MgO's was about 3 eV too low, and that of an oxide of Al and Ti 1.5 eV too high. So a change in the barrier for electrons between insulators was no better than predicting none.", "caveats": ["By our own rule, a cell is partly crystallised if its cations' strongest Bragg peak is over half a perfect crystal's. Glassy ones have 0.15 to 0.4 of it, and some lie between.", "The hybrid's gaps of these glasses can miss those of real films by about 2 eV either way. Silica's is 9.9 eV against a measured 8.9 (Afanas'ev and Stesmans, 2000), and MgO's barriers on GaN are 2.3 eV for holes and 0.1 for electrons, against a measured 1.2 and 2.8 (Supardan and colleagues, 2019)."], "quench_ps": 13.8, "partly_crystallised": false, "strongest_bragg_peak_of_the_cations": 0.382, "barriers_ev": {"electrons": 0.432, "holes": 2.341}, "r2scan_gap_at_one_k_point_ev": 1.975, "largest_force_left_ev_angstrom": 0.088, "structure_from_learned_potential": {"lattice_angstrom": [[9.228, 5.328, 0.0], [-9.228, 5.328, 0.0], [0.0, 0.0, 46.522]], "sites_fractional": [["Si", 0.9989, 0.5013, 0.5883], ["Si", 0.166, 0.832, 0.5888], ["Si", 0.0004, 0.001, 0.5868], ["Si", 0.1689, 0.3338, 0.5883], ["Si", 0.3303, 0.6645, 0.5908], ["Si", 0.3312, 0.1648, 0.5885], ["Si", 0.4963, 0.4963, 0.59], ["Si", 0.6689, 0.8306, 0.5902], ["Si", 0.4994, 0.0, 0.5906], ["Si", 0.6646, 0.3295, 0.59], ["Si", 0.8286, 0.6627, 0.5895], ["Si", 0.8303, 0.1621, 0.5878], ["C", 0.1664, 0.6665, 0.5757], ["C", 0.3322, 0.9983, 0.5757], ["C", 0.1676, 0.1676, 0.5745], ["C", 0.3339, 0.5008, 0.5757], ["C", 0.4998, 0.8316, 0.5775], ["C", 0.4992, 0.3317, 0.5764], ["C", 0.6631, 0.6626, 0.5759], ["C", 0.8315, 0.9973, 0.5749], ["C", 0.6654, 0.1654, 0.5755], ["C", 0.8306, 0.4974, 0.5758], ["C", 0.9977, 0.8301, 0.5758], ["C", 0.9992, 0.3325, 0.5759], ["Si", 0.167, 0.667, 0.535], ["Si", 0.3333, 0.9996, 0.5351], ["Si", 0.1671, 0.1671, 0.5344], ["Si", 0.3339, 0.5006, 0.5351], ["Si", 0.5, 0.8329, 0.536], ["Si", 0.5, 0.3333, 0.5353], ["Si", 0.6657, 0.6658, 0.5352], ["Si", 0.8324, 0.9992, 0.5346], ["Si", 0.6662, 0.1665, 0.535], ["Si", 0.8326, 0.4994, 0.5351], ["Si", 0.9995, 0.8323, 0.535], ["Si", 0.9998, 0.3333, 0.535], ["C", 0.1667, 0.5, 0.5215], ["C", 0.3333, 0.8333, 0.5215], ["C", 0.1667, 1.0, 0.5215], ["C", 0.3333, 0.3333, 0.5215], ["C", 0.5, 0.6667, 0.5215], ["C", 0.5, 0.1667, 0.5215], ["C", 0.6667, 0.5, 0.5215], ["C", 0.8333, 0.8333, 0.5215], ["C", 0.6667, 1.0, 0.5215], ["C", 0.8333, 0.3333, 0.5215], ["C", 0.0, 0.6667, 0.5215], ["C", 0.0, 0.1667, 0.5215], ["Si", 0.1667, 0.5, 0.4808], ["Si", 0.3333, 0.8333, 0.4808], ["Si", 0.1667, 1.0, 0.4808], ["Si", 0.3333, 0.3333, 0.4808], ["Si", 0.5, 0.6667, 0.4808], ["Si", 0.5, 0.1667, 0.4808], ["Si", 0.6667, 0.5, 0.4808], ["Si", 0.8333, 0.8333, 0.4808], ["Si", 0.6667, 1.0, 0.4808], ["Si", 0.8333, 0.3333, 0.4808], ["Si", 0.0, 0.6667, 0.4808], ["Si", 0.0, 0.1667, 0.4808], ["C", 0.1667, 0.6667, 0.4673], ["C", 0.3333, 0.0, 0.4673], ["C", 0.1667, 0.1667, 0.4673], ["C", 0.3333, 0.5, 0.4673], ["C", 0.5, 0.8333, 0.4673], ["C", 0.5, 0.3333, 0.4673], ["C", 0.6667, 0.6667, 0.4673], ["C", 0.8333, 0.0, 0.4673], ["C", 0.6667, 0.1667, 0.4673], ["C", 0.8333, 0.5, 0.4673], ["C", 0.0, 0.8333, 0.4673], ["C", 0.0, 0.3333, 0.4673], ["Si", 0.1667, 0.6667, 0.4267], ["Si", 0.3333, 0.0, 0.4267], ["Si", 0.1667, 0.1667, 0.4267], ["Si", 0.3333, 0.5, 0.4267], ["Si", 0.5, 0.8333, 0.4267], ["Si", 0.5, 0.3333, 0.4267], ["Si", 0.6667, 0.6667, 0.4267], ["Si", 0.8333, 0.0, 0.4267], ["Si", 0.6667, 0.1667, 0.4267], ["Si", 0.8333, 0.5, 0.4267], ["Si", 0.0, 0.8333, 0.4267], ["Si", 0.0, 0.3333, 0.4267], ["C", 1.0, 0.5, 0.4133], ["C", 0.1667, 0.8333, 0.4133], ["C", 0.0, 0.0, 0.4133], ["C", 0.1667, 0.3333, 0.4133], ["C", 0.3333, 0.6667, 0.4133], ["C", 0.3333, 0.1667, 0.4133], ["C", 0.5, 0.5, 0.4133], ["C", 0.6667, 0.8333, 0.4133], ["C", 0.5, 1.0, 0.4133], ["C", 0.6667, 0.3333, 0.4133], ["C", 0.8333, 0.6667, 0.4133], ["C", 0.8333, 0.1667, 0.4133], ["Si", 1.0, 0.5, 0.3726], ["Si", 0.1667, 0.8333, 0.3726], ["Si", 0.0, 0.0, 0.3726], ["Si", 0.1667, 0.3333, 0.3726], ["Si", 0.3333, 0.6667, 0.3726], ["Si", 0.3333, 0.1667, 0.3726], ["Si", 0.5, 0.5, 0.3726], ["Si", 0.6667, 0.8333, 0.3726], ["Si", 0.5, 1.0, 0.3726], ["Si", 0.6667, 0.3333, 0.3726], ["Si", 0.8333, 0.6667, 0.3726], ["Si", 0.8333, 0.1667, 0.3726], ["C", 0.1667, 0.6667, 0.359], ["C", 0.3333, 0.0, 0.359], ["C", 0.1667, 0.1667, 0.359], ["C", 0.3333, 0.5, 0.359], ["C", 0.5, 0.8333, 0.359], ["C", 0.5, 0.3333, 0.359], ["C", 0.6667, 0.6667, 0.359], ["C", 0.8333, 0.0, 0.359], ["C", 0.6667, 0.1667, 0.359], ["C", 0.8333, 0.5, 0.359], ["C", 0.0, 0.8333, 0.359], ["C", 0.0, 0.3333, 0.359], ["H", 0.1667, 0.6667, 0.336], ["H", 0.3333, 0.0, 0.336], ["H", 0.1667, 0.1667, 0.336], ["H", 0.3333, 0.5, 0.336], ["H", 0.5, 0.8333, 0.336], ["H", 0.5, 0.3333, 0.336], ["H", 0.6667, 0.6667, 0.336], ["H", 0.8333, 0.0, 0.336], ["H", 0.6667, 0.1667, 0.336], ["H", 0.8333, 0.5, 0.336], ["H", 0.0, 0.8333, 0.336], ["H", 0.0, 0.3333, 0.336], ["Si", 0.0032, 0.5034, 0.0004], ["Si", 0.1673, 0.837, 0.9997], ["Si", 0.0017, 0.0022, 0.9994], ["Si", 0.1685, 0.3344, 0.9996], ["Si", 0.335, 0.6697, 0.9998], ["Si", 0.3372, 0.1704, 0.9988], ["Si", 0.5013, 0.5033, 0.9984], ["Si", 0.668, 0.8345, 0.9992], ["Si", 0.501, 0.0028, 0.9995], ["Si", 0.668, 0.3358, 0.9995], ["Si", 0.8357, 0.6694, 0.9988], ["Si", 0.8346, 0.1694, 0.9996], ["C", 0.1691, 0.6699, 0.0135], ["C", 0.3359, 0.0036, 0.0131], ["C", 0.1693, 0.1686, 0.0128], ["C", 0.3341, 0.5021, 0.0129], ["C", 0.502, 0.836, 0.0128], ["C", 0.5021, 0.3372, 0.0128], ["C", 0.6674, 0.6685, 0.0128], ["C", 0.8338, 0.0019, 0.0129], ["C", 0.6676, 0.1683, 0.0131], ["C", 0.8349, 0.5018, 0.013], ["C", 0.001, 0.836, 0.0134], ["C", 0.0017, 0.3345, 0.0133], ["Si", 0.1671, 0.6672, 0.054], ["Si", 0.3339, 0.0009, 0.0538], ["Si", 0.1673, 0.1669, 0.0537], ["Si", 0.3335, 0.5003, 0.0538], ["Si", 0.5004, 0.8338, 0.0538], ["Si", 0.5004, 0.3342, 0.0536], ["Si", 0.6668, 0.667, 0.0536], ["Si", 0.8332, 0.0001, 0.0538], ["Si", 0.6667, 0.1669, 0.0539], ["Si", 0.8334, 0.5005, 0.0538], ["Si", 0.0001, 0.8338, 0.0538], ["Si", 0.0003, 0.3333, 0.054], ["C", 0.1667, 0.5, 0.0675], ["C", 0.3333, 0.8333, 0.0675], ["C", 0.1667, 1.0, 0.0675], ["C", 0.3333, 0.3333, 0.0675], ["C", 0.5, 0.6667, 0.0675], ["C", 0.5, 0.1667, 0.0675], ["C", 0.6667, 0.5, 0.0675], ["C", 0.8333, 0.8333, 0.0675], ["C", 0.6667, 1.0, 0.0675], ["C", 0.8333, 0.3333, 0.0675], ["C", 0.0, 0.6667, 0.0675], ["C", 0.0, 0.1667, 0.0675], ["Si", 0.1667, 0.5, 0.1082], ["Si", 0.3333, 0.8333, 0.1082], ["Si", 0.1667, 1.0, 0.1082], ["Si", 0.3333, 0.3333, 0.1082], ["Si", 0.5, 0.6667, 0.1082], ["Si", 0.5, 0.1667, 0.1082], ["Si", 0.6667, 0.5, 0.1082], ["Si", 0.8333, 0.8333, 0.1082], ["Si", 0.6667, 1.0, 0.1082], ["Si", 0.8333, 0.3333, 0.1082], ["Si", 0.0, 0.6667, 0.1082], ["Si", 0.0, 0.1667, 0.1082], ["C", 0.1667, 0.6667, 0.1218], ["C", 0.3333, 0.0, 0.1218], ["C", 0.1667, 0.1667, 0.1218], ["C", 0.3333, 0.5, 0.1218], ["C", 0.5, 0.8333, 0.1218], ["C", 0.5, 0.3333, 0.1218], ["C", 0.6667, 0.6667, 0.1218], ["C", 0.8333, 0.0, 0.1218], ["C", 0.6667, 0.1667, 0.1218], ["C", 0.8333, 0.5, 0.1218], ["C", 0.0, 0.8333, 0.1218], ["C", 0.0, 0.3333, 0.1218], ["Si", 0.1667, 0.6667, 0.1624], ["Si", 0.3333, 0.0, 0.1624], ["Si", 0.1667, 0.1667, 0.1624], ["Si", 0.3333, 0.5, 0.1624], ["Si", 0.5, 0.8333, 0.1624], ["Si", 0.5, 0.3333, 0.1624], ["Si", 0.6667, 0.6667, 0.1624], ["Si", 0.8333, 0.0, 0.1624], ["Si", 0.6667, 0.1667, 0.1624], ["Si", 0.8333, 0.5, 0.1624], ["Si", 0.0, 0.8333, 0.1624], ["Si", 0.0, 0.3333, 0.1624], ["C", 1.0, 0.5, 0.1758], ["C", 0.1667, 0.8333, 0.1758], ["C", 0.0, 0.0, 0.1758], ["C", 0.1667, 0.3333, 0.1758], ["C", 0.3333, 0.6667, 0.1758], ["C", 0.3333, 0.1667, 0.1758], ["C", 0.5, 0.5, 0.1758], ["C", 0.6667, 0.8333, 0.1758], ["C", 0.5, 1.0, 0.1758], ["C", 0.6667, 0.3333, 0.1758], ["C", 0.8333, 0.6667, 0.1758], ["C", 0.8333, 0.1667, 0.1758], ["Si", 1.0, 0.5, 0.2165], ["Si", 0.1667, 0.8333, 0.2165], ["Si", 0.0, 0.0, 0.2165], ["Si", 0.1667, 0.3333, 0.2165], ["Si", 0.3333, 0.6667, 0.2165], ["Si", 0.3333, 0.1667, 0.2165], ["Si", 0.5, 0.5, 0.2165], ["Si", 0.6667, 0.8333, 0.2165], ["Si", 0.5, 1.0, 0.2165], ["Si", 0.6667, 0.3333, 0.2165], ["Si", 0.8333, 0.6667, 0.2165], ["Si", 0.8333, 0.1667, 0.2165], ["C", 0.1667, 0.6667, 0.23], ["C", 0.3333, 0.0, 0.23], ["C", 0.1667, 0.1667, 0.23], ["C", 0.3333, 0.5, 0.23], ["C", 0.5, 0.8333, 0.23], ["C", 0.5, 0.3333, 0.23], ["C", 0.6667, 0.6667, 0.23], ["C", 0.8333, 0.0, 0.23], ["C", 0.6667, 0.1667, 0.23], ["C", 0.8333, 0.5, 0.23], ["C", 0.0, 0.8333, 0.23], ["C", 0.0, 0.3333, 0.23], ["H", 0.1667, 0.6667, 0.253], ["H", 0.3333, 0.0, 0.253], ["H", 0.1667, 0.1667, 0.253], ["H", 0.3333, 0.5, 0.253], ["H", 0.5, 0.8333, 0.253], ["H", 0.5, 0.3333, 0.253], ["H", 0.6667, 0.6667, 0.253], ["H", 0.8333, 0.0, 0.253], ["H", 0.6667, 0.1667, 0.253], ["H", 0.8333, 0.5, 0.253], ["H", 0.0, 0.8333, 0.253], ["H", 0.0, 0.3333, 0.253], ["O", 0.169, 0.3327, 0.9638], ["O", 0.1138, 0.2759, 0.7239], ["Sc", 0.4289, 0.9164, 0.8778], ["Ga", 0.1569, 0.9885, 0.6426], ["O", 0.0954, 0.5558, 0.7335], ["O", 0.0808, 0.2228, 0.8154], ["Sc", 0.3917, 0.0022, 0.6999], ["Sc", 0.6645, 0.1453, 0.6522], ["Sc", 0.8147, 0.6424, 0.8882], ["Sc", 0.8541, 0.9814, 0.6544], ["Sc", 0.1276, 0.8223, 0.8267], ["O", 0.6992, 0.3741, 0.8424], ["Sc", 0.6716, 0.3821, 0.7133], ["O", 0.6632, 0.3248, 0.6256], ["O", 0.4864, 0.3126, 0.9112], ["O", 0.6664, 0.8348, 0.9631], ["O", 0.6696, 0.3278, 0.9641], ["O", 0.3421, 0.9904, 0.9078], ["O", 0.1751, 0.842, 0.9651], ["O", 0.9995, 0.3449, 0.9176], ["O", 0.1651, 0.1686, 0.9123], ["Sc", 0.3128, 0.8344, 0.9394], ["O", 0.3204, 0.1591, 0.6238], ["O", 0.5797, 0.0868, 0.8547], ["Ga", 0.5957, 0.8285, 0.6946], ["Sc", 0.5794, 0.1958, 0.8188], ["Sc", 0.5155, 0.6652, 0.933], ["O", 0.9555, 0.6694, 0.8529], ["O", 0.1947, 0.9702, 0.7949], ["O", 0.6857, 0.6847, 0.9112], ["O", 0.0053, 0.6466, 0.7946], ["O", 0.0195, 0.9775, 0.7258], ["O", 0.4917, 0.5066, 0.9633], ["Sc", 0.9241, 0.7782, 0.7036], ["Sc", 0.7586, 0.2888, 0.8756], ["Sc", 0.1286, 0.1322, 0.6929], ["O", 0.4863, 0.4887, 0.6261], ["O", 0.3107, 0.6526, 0.6258], ["O", 0.3189, 0.9403, 0.7384], ["Sc", 0.8366, 0.5042, 0.6519], ["Sc", 0.6514, 0.6497, 0.6526], ["Ga", 0.0489, 0.1189, 0.7519], ["O", 0.3387, 0.5051, 0.9166], ["O", 0.6939, 0.8275, 0.625], ["O", 0.9614, 0.4092, 0.8549], ["O", 0.1868, 0.6675, 0.9135], ["O", 0.9909, 0.1787, 0.6729], ["O", 0.8129, 0.6475, 0.6246], ["Sc", 0.3633, 0.1047, 0.767], ["Sc", 0.0056, 0.1695, 0.9351], ["O", 0.5074, 0.0155, 0.625], ["O", 0.1635, 0.0052, 0.8509], ["Sc", 0.6933, 0.0994, 0.7501], ["O", 0.1749, 0.3433, 0.6235], ["O", 0.8047, 0.3049, 0.7313], ["O", 0.8371, 0.0018, 0.9176], ["O", 0.8311, 0.1551, 0.6235], ["Sc", 0.8446, 0.3704, 0.9384], ["Sc", 0.0031, 0.3743, 0.7075], ["O", 0.6827, 0.994, 0.6723], ["Sc", 0.0008, 0.327, 0.6449], ["O", 0.0089, 0.5001, 0.9652], ["O", 0.1462, 0.4894, 0.6728], ["O", 0.2816, 0.0733, 0.6757], ["Sc", 0.2139, 0.1416, 0.817], ["Sc", 0.9337, 0.5271, 0.7586], ["Sc", 0.3113, 0.7214, 0.7301], ["O", 0.8378, 0.6774, 0.9643], ["O", 0.9979, 0.506, 0.624], ["O", 0.8281, 0.5842, 0.7298], ["Sc", 0.3452, 0.3339, 0.9334], ["Sc", 0.0731, 0.5951, 0.8785], ["O", 0.9933, 0.6689, 0.6751], ["O", 0.5006, 0.0017, 0.9633], ["O", 0.5591, 0.1937, 0.6833], ["O", 0.85, 0.4832, 0.9005], ["Sc", 0.8562, 0.833, 0.938], ["O", 0.489, 0.6621, 0.673], ["O", 0.3514, 0.182, 0.9636], ["O", 0.1675, 0.8357, 0.6249], ["O", 0.6825, 0.1841, 0.9148], ["O", 0.8522, 0.3404, 0.6715], ["O", 0.3381, 0.6757, 0.9639], ["O", 0.5643, 0.1096, 0.778], ["O", 0.4227, 0.2243, 0.8076], ["Sc", 0.3238, 0.496, 0.6548], ["O", 0.9951, 0.0068, 0.9643], ["O", 0.6552, 0.4779, 0.6741], ["O", 0.9791, 0.8195, 0.9049], ["O", 0.5595, 0.9125, 0.7262], ["Sc", 0.6746, 0.0063, 0.9355], ["O", 0.3169, 0.7962, 0.6886], ["Sc", 0.8934, 0.4955, 0.8253], ["Sc", 0.4546, 0.2794, 0.6593], ["Sc", 0.1613, 0.0025, 0.894], ["O", 0.5007, 0.8484, 0.9127], ["O", 0.3279, 0.3399, 0.6823], ["Sc", 0.1734, 0.5035, 0.9375], ["O", 0.8834, 0.1136, 0.7668], ["O", 0.8339, 0.1737, 0.9639], ["O", 0.2372, 0.2097, 0.7645], ["O", 0.0103, 0.0095, 0.6215], ["O", 0.0131, 0.9382, 0.6707], ["O", 0.7566, 0.7955, 0.6863], ["O", 0.3823, 0.5846, 0.7337], ["Ga", 0.9505, 0.2441, 0.7982], ["Sc", 0.1767, 0.688, 0.6569], ["O", 0.2494, 0.776, 0.8545], ["Sc", 0.5045, 0.1812, 0.9353], ["Sc", 0.3434, 0.3861, 0.732], ["O", 0.8602, 0.3453, 0.7926], ["O", 0.4845, 0.3015, 0.7336]]}, "structure_after_r2scan": {"lattice_angstrom": [[9.228, 5.328, 0.0], [-9.228, 5.328, 0.0], [0.0, 0.0, 46.522]], "sites_fractional": [["Si", 0.999, 0.5013, 0.5884], ["Si", 0.166, 0.8323, 0.5889], ["Si", 0.0005, 0.001, 0.587], ["Si", 0.1689, 0.3334, 0.5885], ["Si", 0.3303, 0.6644, 0.5909], ["Si", 0.3309, 0.1646, 0.5885], ["Si", 0.4959, 0.496, 0.5899], ["Si", 0.6689, 0.8307, 0.5903], ["Si", 0.4989, 0.9995, 0.5908], ["Si", 0.6643, 0.3293, 0.5901], ["Si", 0.829, 0.6632, 0.5896], ["Si", 0.8304, 0.1617, 0.5879], ["C", 0.1663, 0.6666, 0.5759], ["C", 0.3323, 0.9985, 0.5758], ["C", 0.1674, 0.1675, 0.5746], ["C", 0.3336, 0.5006, 0.5759], ["C", 0.4997, 0.8316, 0.5777], ["C", 0.499, 0.3316, 0.5765], ["C", 0.6631, 0.6627, 0.5761], ["C", 0.8318, 0.9974, 0.575], ["C", 0.6653, 0.1649, 0.5757], ["C", 0.8307, 0.4975, 0.576], ["C", 0.9978, 0.8305, 0.5759], ["C", 0.9991, 0.3324, 0.5761], ["Si", 0.1669, 0.6669, 0.535], ["Si", 0.3333, 0.9996, 0.5351], ["Si", 0.1672, 0.1672, 0.5345], ["Si", 0.3339, 0.5006, 0.5352], ["Si", 0.4999, 0.8328, 0.536], ["Si", 0.5, 0.3332, 0.5353], ["Si", 0.6655, 0.6657, 0.5353], ["Si", 0.8325, 0.9992, 0.5346], ["Si", 0.6662, 0.1663, 0.5351], ["Si", 0.8325, 0.4993, 0.5351], ["Si", 0.9994, 0.8323, 0.535], ["Si", 0.9998, 0.3332, 0.535], ["C", 0.1667, 0.5, 0.5215], ["C", 0.3333, 0.8333, 0.5215], ["C", 0.1667, 1.0, 0.5215], ["C", 0.3333, 0.3333, 0.5215], ["C", 0.5, 0.6667, 0.5215], ["C", 0.5, 0.1667, 0.5215], ["C", 0.6667, 0.5, 0.5215], ["C", 0.8333, 0.8333, 0.5215], ["C", 0.6667, 1.0, 0.5215], ["C", 0.8333, 0.3333, 0.5215], ["C", 0.0, 0.6667, 0.5215], ["C", 0.0, 0.1667, 0.5215], ["Si", 0.1667, 0.5, 0.4808], ["Si", 0.3333, 0.8333, 0.4808], ["Si", 0.1667, 1.0, 0.4808], ["Si", 0.3333, 0.3333, 0.4808], ["Si", 0.5, 0.6667, 0.4808], ["Si", 0.5, 0.1667, 0.4808], ["Si", 0.6667, 0.5, 0.4808], ["Si", 0.8333, 0.8333, 0.4808], ["Si", 0.6667, 1.0, 0.4808], ["Si", 0.8333, 0.3333, 0.4808], ["Si", 0.0, 0.6667, 0.4808], ["Si", 0.0, 0.1667, 0.4808], ["C", 0.1667, 0.6667, 0.4673], ["C", 0.3333, 0.0, 0.4673], ["C", 0.1667, 0.1667, 0.4673], ["C", 0.3333, 0.5, 0.4673], ["C", 0.5, 0.8333, 0.4673], ["C", 0.5, 0.3333, 0.4673], ["C", 0.6667, 0.6667, 0.4673], ["C", 0.8333, 0.0, 0.4673], ["C", 0.6667, 0.1667, 0.4673], ["C", 0.8333, 0.5, 0.4673], ["C", 0.0, 0.8333, 0.4673], ["C", 0.0, 0.3333, 0.4673], ["Si", 0.1667, 0.6667, 0.4267], ["Si", 0.3333, 0.0, 0.4267], ["Si", 0.1667, 0.1667, 0.4267], ["Si", 0.3333, 0.5, 0.4267], ["Si", 0.5, 0.8333, 0.4267], ["Si", 0.5, 0.3333, 0.4267], ["Si", 0.6667, 0.6667, 0.4267], ["Si", 0.8333, 0.0, 0.4267], ["Si", 0.6667, 0.1667, 0.4267], ["Si", 0.8333, 0.5, 0.4267], ["Si", 0.0, 0.8333, 0.4267], ["Si", 0.0, 0.3333, 0.4267], ["C", 1.0, 0.5, 0.4133], ["C", 0.1667, 0.8333, 0.4133], ["C", 0.0, 0.0, 0.4133], ["C", 0.1667, 0.3333, 0.4133], ["C", 0.3333, 0.6667, 0.4133], ["C", 0.3333, 0.1667, 0.4133], ["C", 0.5, 0.5, 0.4133], ["C", 0.6667, 0.8333, 0.4133], ["C", 0.5, 1.0, 0.4133], ["C", 0.6667, 0.3333, 0.4133], ["C", 0.8333, 0.6667, 0.4133], ["C", 0.8333, 0.1667, 0.4133], ["Si", 1.0, 0.5, 0.3726], ["Si", 0.1667, 0.8333, 0.3726], ["Si", 0.0, 0.0, 0.3726], ["Si", 0.1667, 0.3333, 0.3726], ["Si", 0.3333, 0.6667, 0.3726], ["Si", 0.3333, 0.1667, 0.3726], ["Si", 0.5, 0.5, 0.3726], ["Si", 0.6667, 0.8333, 0.3726], ["Si", 0.5, 1.0, 0.3726], ["Si", 0.6667, 0.3333, 0.3726], ["Si", 0.8333, 0.6667, 0.3726], ["Si", 0.8333, 0.1667, 0.3726], ["C", 0.1667, 0.6667, 0.359], ["C", 0.3333, 0.0, 0.359], ["C", 0.1667, 0.1667, 0.359], ["C", 0.3333, 0.5, 0.359], ["C", 0.5, 0.8333, 0.359], ["C", 0.5, 0.3333, 0.359], ["C", 0.6667, 0.6667, 0.359], ["C", 0.8333, 0.0, 0.359], ["C", 0.6667, 0.1667, 0.359], ["C", 0.8333, 0.5, 0.359], ["C", 0.0, 0.8333, 0.359], ["C", 0.0, 0.3333, 0.359], ["H", 0.1667, 0.6667, 0.336], ["H", 0.3333, 0.0, 0.336], ["H", 0.1667, 0.1667, 0.336], ["H", 0.3333, 0.5, 0.336], ["H", 0.5, 0.8333, 0.336], ["H", 0.5, 0.3333, 0.336], ["H", 0.6667, 0.6667, 0.336], ["H", 0.8333, 0.0, 0.336], ["H", 0.6667, 0.1667, 0.336], ["H", 0.8333, 0.5, 0.336], ["H", 0.0, 0.8333, 0.336], ["H", 0.0, 0.3333, 0.336], ["Si", 0.002, 0.5016, 0.0007], ["Si", 0.1661, 0.8353, 0.0001], ["Si", 0.0007, 0.0008, 0.9999], ["Si", 0.1675, 0.3327, 1.0], ["Si", 0.3337, 0.6677, 0.0002], ["Si", 0.3363, 0.1687, 0.9992], ["Si", 0.5004, 0.5016, 0.9989], ["Si", 0.667, 0.8328, 0.9996], ["Si", 0.4997, 0.0006, 0.9999], ["Si", 0.6671, 0.334, 0.9998], ["Si", 0.8344, 0.6678, 0.9993], ["Si", 0.8336, 0.1678, 0.9999], ["C", 0.1678, 0.6683, 0.0136], ["C", 0.3347, 0.002, 0.0132], ["C", 0.1686, 0.1672, 0.0129], ["C", 0.3332, 0.5006, 0.013], ["C", 0.5009, 0.8343, 0.0129], ["C", 0.5016, 0.3359, 0.0129], ["C", 0.6665, 0.667, 0.013], ["C", 0.833, 0.0006, 0.013], ["C", 0.6666, 0.1667, 0.0132], ["C", 0.8341, 0.5005, 0.013], ["C", 0.0002, 0.8347, 0.0135], ["C", 0.0009, 0.3331, 0.0134], ["Si", 0.1668, 0.6668, 0.054], ["Si", 0.3336, 0.0006, 0.0538], ["Si", 0.1671, 0.1665, 0.0538], ["Si", 0.3332, 0.5, 0.0538], ["Si", 0.5001, 0.8334, 0.0539], ["Si", 0.5004, 0.3339, 0.0537], ["Si", 0.6664, 0.6665, 0.0537], ["Si", 0.833, 0.9998, 0.0538], ["Si", 0.6664, 0.1664, 0.0539], ["Si", 0.8332, 0.5001, 0.0538], ["Si", 1.0, 0.8335, 0.0539], ["Si", 0.0001, 0.3329, 0.054], ["C", 0.1667, 0.5, 0.0675], ["C", 0.3333, 0.8333, 0.0675], ["C", 0.1667, 1.0, 0.0675], ["C", 0.3333, 0.3333, 0.0675], ["C", 0.5, 0.6667, 0.0675], ["C", 0.5, 0.1667, 0.0675], ["C", 0.6667, 0.5, 0.0675], ["C", 0.8333, 0.8333, 0.0675], ["C", 0.6667, 1.0, 0.0675], ["C", 0.8333, 0.3333, 0.0675], ["C", 0.0, 0.6667, 0.0675], ["C", 0.0, 0.1667, 0.0675], ["Si", 0.1667, 0.5, 0.1082], ["Si", 0.3333, 0.8333, 0.1082], ["Si", 0.1667, 1.0, 0.1082], ["Si", 0.3333, 0.3333, 0.1082], ["Si", 0.5, 0.6667, 0.1082], ["Si", 0.5, 0.1667, 0.1082], ["Si", 0.6667, 0.5, 0.1082], ["Si", 0.8333, 0.8333, 0.1082], ["Si", 0.6667, 1.0, 0.1082], ["Si", 0.8333, 0.3333, 0.1082], ["Si", 0.0, 0.6667, 0.1082], ["Si", 0.0, 0.1667, 0.1082], ["C", 0.1667, 0.6667, 0.1218], ["C", 0.3333, 0.0, 0.1218], ["C", 0.1667, 0.1667, 0.1218], ["C", 0.3333, 0.5, 0.1218], ["C", 0.5, 0.8333, 0.1218], ["C", 0.5, 0.3333, 0.1218], ["C", 0.6667, 0.6667, 0.1218], ["C", 0.8333, 0.0, 0.1218], ["C", 0.6667, 0.1667, 0.1218], ["C", 0.8333, 0.5, 0.1218], ["C", 0.0, 0.8333, 0.1218], ["C", 0.0, 0.3333, 0.1218], ["Si", 0.1667, 0.6667, 0.1624], ["Si", 0.3333, 0.0, 0.1624], ["Si", 0.1667, 0.1667, 0.1624], ["Si", 0.3333, 0.5, 0.1624], ["Si", 0.5, 0.8333, 0.1624], ["Si", 0.5, 0.3333, 0.1624], ["Si", 0.6667, 0.6667, 0.1624], ["Si", 0.8333, 0.0, 0.1624], ["Si", 0.6667, 0.1667, 0.1624], ["Si", 0.8333, 0.5, 0.1624], ["Si", 0.0, 0.8333, 0.1624], ["Si", 0.0, 0.3333, 0.1624], ["C", 1.0, 0.5, 0.1758], ["C", 0.1667, 0.8333, 0.1758], ["C", 0.0, 0.0, 0.1758], ["C", 0.1667, 0.3333, 0.1758], ["C", 0.3333, 0.6667, 0.1758], ["C", 0.3333, 0.1667, 0.1758], ["C", 0.5, 0.5, 0.1758], ["C", 0.6667, 0.8333, 0.1758], ["C", 0.5, 1.0, 0.1758], ["C", 0.6667, 0.3333, 0.1758], ["C", 0.8333, 0.6667, 0.1758], ["C", 0.8333, 0.1667, 0.1758], ["Si", 1.0, 0.5, 0.2165], ["Si", 0.1667, 0.8333, 0.2165], ["Si", 0.0, 0.0, 0.2165], ["Si", 0.1667, 0.3333, 0.2165], ["Si", 0.3333, 0.6667, 0.2165], ["Si", 0.3333, 0.1667, 0.2165], ["Si", 0.5, 0.5, 0.2165], ["Si", 0.6667, 0.8333, 0.2165], ["Si", 0.5, 1.0, 0.2165], ["Si", 0.6667, 0.3333, 0.2165], ["Si", 0.8333, 0.6667, 0.2165], ["Si", 0.8333, 0.1667, 0.2165], ["C", 0.1667, 0.6667, 0.23], ["C", 0.3333, 0.0, 0.23], ["C", 0.1667, 0.1667, 0.23], ["C", 0.3333, 0.5, 0.23], ["C", 0.5, 0.8333, 0.23], ["C", 0.5, 0.3333, 0.23], ["C", 0.6667, 0.6667, 0.23], ["C", 0.8333, 0.0, 0.23], ["C", 0.6667, 0.1667, 0.23], ["C", 0.8333, 0.5, 0.23], ["C", 0.0, 0.8333, 0.23], ["C", 0.0, 0.3333, 0.23], ["H", 0.1667, 0.6667, 0.253], ["H", 0.3333, 0.0, 0.253], ["H", 0.1667, 0.1667, 0.253], ["H", 0.3333, 0.5, 0.253], ["H", 0.5, 0.8333, 0.253], ["H", 0.5, 0.3333, 0.253], ["H", 0.6667, 0.6667, 0.253], ["H", 0.8333, 0.0, 0.253], ["H", 0.6667, 0.1667, 0.253], ["H", 0.8333, 0.5, 0.253], ["H", 0.0, 0.8333, 0.253], ["H", 0.0, 0.3333, 0.253], ["O", 0.1677, 0.33, 0.9641], ["O", 0.1122, 0.2723, 0.7241], ["Sc", 0.4233, 0.905, 0.8786], ["Ga", 0.1576, 0.9887, 0.6423], ["O", 0.0952, 0.5506, 0.7338], ["O", 0.0731, 0.2097, 0.816], ["Sc", 0.3921, 0.9983, 0.6995], ["Sc", 0.6641, 0.1441, 0.6518], ["Sc", 0.8154, 0.6407, 0.889], ["Sc", 0.8552, 0.9808, 0.654], ["Sc", 0.1239, 0.8131, 0.8272], ["O", 0.6922, 0.3629, 0.8421], ["Sc", 0.6732, 0.3807, 0.7129], ["O", 0.6628, 0.324, 0.6258], ["O", 0.4866, 0.3082, 0.9116], ["O", 0.6655, 0.8323, 0.9635], ["O", 0.6687, 0.3244, 0.9644], ["O", 0.3405, 0.9851, 0.9079], ["O", 0.1731, 0.8386, 0.9654], ["O", 0.9993, 0.3433, 0.9176], ["O", 0.1649, 0.1636, 0.9132], ["Sc", 0.3096, 0.8298, 0.9399], ["O", 0.3202, 0.1592, 0.624], ["O", 0.5749, 0.0767, 0.8557], ["Ga", 0.5976, 0.8283, 0.6943], ["Sc", 0.5723, 0.1823, 0.8196], ["Sc", 0.5149, 0.6618, 0.9335], ["O", 0.9518, 0.6615, 0.8532], ["O", 0.1932, 0.963, 0.795], ["O", 0.686, 0.6821, 0.9116], ["O", 0.0026, 0.64, 0.795], ["O", 0.0206, 0.9741, 0.7255], ["O", 0.4907, 0.5039, 0.9637], ["Sc", 0.9243, 0.7753, 0.7034], ["Sc", 0.7525, 0.2813, 0.876], ["Sc", 0.1286, 0.1308, 0.6925], ["O", 0.4861, 0.4886, 0.6263], ["O", 0.3107, 0.651, 0.626], ["O", 0.3212, 0.9373, 0.7381], ["Sc", 0.8355, 0.503, 0.6514], ["Sc", 0.6513, 0.6492, 0.652], ["Ga", 0.0473, 0.1143, 0.7515], ["O", 0.338, 0.5019, 0.917], ["O", 0.6936, 0.8278, 0.6252], ["O", 0.953, 0.3981, 0.8549], ["O", 0.1841, 0.6633, 0.9134], ["O", 0.9906, 0.1783, 0.6731], ["O", 0.8133, 0.648, 0.6248], ["Sc", 0.3609, 0.0993, 0.7674], ["Sc", 0.0048, 0.1664, 0.9354], ["O", 0.5053, 0.0138, 0.6254], ["O", 0.1603, 0.9962, 0.851], ["Sc", 0.6924, 0.0955, 0.7499], ["O", 0.1744, 0.342, 0.6237], ["O", 0.8038, 0.3011, 0.7315], ["O", 0.8358, 0.9984, 0.9182], ["O", 0.831, 0.1546, 0.6237], ["Sc", 0.8433, 0.3673, 0.9389], ["Sc", 0.0019, 0.371, 0.7071], ["O", 0.6855, 0.9956, 0.6727], ["Sc", 0.0006, 0.326, 0.6447], ["O", 0.0075, 0.4965, 0.9654], ["O", 0.1464, 0.4876, 0.673], ["O", 0.2819, 0.071, 0.6757], ["Sc", 0.2102, 0.1321, 0.8173], ["Sc", 0.9331, 0.5225, 0.7587], ["Sc", 0.3094, 0.7156, 0.7298], ["O", 0.8358, 0.6749, 0.9648], ["O", 0.9976, 0.5047, 0.6242], ["O", 0.829, 0.5824, 0.7299], ["Sc", 0.3457, 0.331, 0.9339], ["Sc", 0.0682, 0.5838, 0.8789], ["O", 0.9921, 0.6654, 0.6752], ["O", 0.4983, 0.9976, 0.9636], ["O", 0.5589, 0.1919, 0.6835], ["O", 0.8477, 0.4783, 0.9006], ["Sc", 0.8562, 0.8304, 0.9388], ["O", 0.4888, 0.6599, 0.6735], ["O", 0.3507, 0.1795, 0.964], ["O", 0.1671, 0.8352, 0.625], ["O", 0.6818, 0.1807, 0.9153], ["O", 0.8516, 0.3397, 0.6716], ["O", 0.3356, 0.6723, 0.9642], ["O", 0.5634, 0.1019, 0.7783], ["O", 0.4185, 0.2144, 0.8079], ["Sc", 0.324, 0.495, 0.6547], ["O", 0.994, 0.0047, 0.9647], ["O", 0.6548, 0.4771, 0.674], ["O", 0.9803, 0.8163, 0.9057], ["O", 0.5593, 0.9078, 0.7261], ["Sc", 0.6734, 0.0029, 0.9361], ["O", 0.3126, 0.7916, 0.6885], ["Sc", 0.8867, 0.4872, 0.8256], ["Sc", 0.4554, 0.2781, 0.659], ["Sc", 0.1613, 0.9992, 0.8944], ["O", 0.4984, 0.843, 0.9133], ["O", 0.3285, 0.338, 0.6827], ["Sc", 0.1727, 0.5004, 0.9381], ["O", 0.8808, 0.1062, 0.7667], ["O", 0.8331, 0.1712, 0.964], ["O", 0.2349, 0.2037, 0.7644], ["O", 0.0113, 0.0109, 0.6218], ["O", 0.0139, 0.9368, 0.6707], ["O", 0.7574, 0.7946, 0.6862], ["O", 0.3798, 0.5788, 0.7347], ["Ga", 0.9492, 0.2377, 0.798], ["Sc", 0.1755, 0.6855, 0.6562], ["O", 0.2445, 0.7653, 0.8546], ["Sc", 0.5027, 0.1764, 0.936], ["Sc", 0.3436, 0.3822, 0.7317], ["O", 0.8635, 0.3421, 0.7921], ["O", 0.4882, 0.3031, 0.7342]]}, "definitions": "The barrier for holes is the channel's valence edge less the insulator's, and that for electrons is the insulator's conduction edge less the channel's. By our own rule, the glass's valence edge passes over one filled level for every 20 anions, which in oxides usually puts it 0.2 to 0.7 eV under the highest, and with nitrogen can put it further. Its conduction edge passes over up to as many empty levels that are spread over fewer than ten atoms.", "run_times": ["r²SCAN and HSE06 on the channel's crystal (8 atoms): 8 s on 16 vCPUs (Intel Xeon).", "melt, quench and vibrations of the glass with PET-MAD, 6 runs (105 atoms): 1,717 to 2,238 s each on 4 vCPUs (AMD EPYC).", "r²SCAN relaxation of the glass in the DFT code, 6 runs (105 atoms): 118 to 232 s each on 16 vCPUs (AMD EPYC, Intel Xeon).", "levels of the glass in the DFT code, once with HSE06 and twice with dielectric-dependent PBE0, 6 runs (105 atoms): 243 to 508 s each on 16 vCPUs (AMD EPYC, Intel Xeon).", "melt and quench of the insulator on the channel with PET-MAD, 10 runs (280 atoms): 1,095 to 1,668 s each on 16 vCPUs (AMD EPYC).", "r²SCAN relaxation of the stack in the DFT code, 10 runs (376 atoms): 184 to 478 s each on 16 vCPUs (Intel Xeon)."]}